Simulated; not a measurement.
{"formula": "Li6Ni2O7", "space_group": "P-1", "property": "electric field gradients and quadrupole couplings", "method": {"name": "r²SCAN+U (U = 2.4 eV on Ni)", "program": "our DFT code", "known_error": "In our tests on 74 crystals, none a known magnet or with a U, 83 quadrupole couplings lay typically 10% from the measured ones, but small ones can be far off, and in four salts with nearly degenerate d orbitals Fe's Mössbauer splittings were mostly 1.6 to 3 times too large."}, "notes": ["The gradients are for atoms at rest. Vzz is the tensor's principal value of largest size. A coupling is the size of eQVzz/h, for the isotope's tabulated quadrupole moment Q (Stone, IAEA, INDC(NDS)-0833, 2021). A site's number counts its element's sites in the structure's order.", "The gradient at Ni is less sure than the known error says. In our repeats of gradients over 0.3 × 10²¹ V/m² that passed our other checks, our DFT code's and VASP's sizes differed by over a quarter at 17 of 48 sites of Ni and 12 of 44 of Ir, against 4% of all others.", "The remaining notes are on the crystal's structure and ground state.", "In a compound of low-spin Fe, Co or Ni without moments, the gap in r²SCAN+U can be too wide as well as too narrow."], "caution": "Some of these results are doubtful; see the notes after them.", "structure": {"cell": {"a": 4.831, "b": 4.911, "c": 5.625, "alpha": 87.87, "beta": 73.49, "gamma": 78.82}, "sites": [["Li", "2i", 0.2711, 0.58, 0.4413], ["Li", "2i", 0.2695, 0.1329, 0.1693], ["Li", "2i", 0.2804, 0.1345, 0.7026], ["Ni", "2i", 0.2465, 0.6292, 0.9352], ["O", "1a", 0, 0, 0], ["O", "2i", 0.0043, 0.5072, 0.7732], ["O", "2i", 0.4644, 0.7618, 0.6446], ["O", "2i", 0.4879, 0.7121, 0.1172]], "relaxed_in": "r²SCAN+U (U = 2.4 eV on Ni)", "starting_structure": "a calculated one from the Open Quantum Materials Database"}, "values": {"sites": {"Li1": {"Vzz_1e21_V_per_m2": 0.102, "asymmetry": 0.99, "isotope": "7Li", "quadrupole_coupling_size_MHz": 0.099, "highest_NQR_line_MHz": 0.057}, "Li2": {"Vzz_1e21_V_per_m2": -0.195, "asymmetry": 0.87, "Vzz_axis": "towards a neighbouring O", "isotope": "7Li", "quadrupole_coupling_size_MHz": 0.188, "highest_NQR_line_MHz": 0.105}, "Li3": {"Vzz_1e21_V_per_m2": 0.28, "asymmetry": 0.68, "Vzz_axis": "at 90° to its shortest bond (to O)", "isotope": "7Li", "quadrupole_coupling_size_MHz": 0.271, "highest_NQR_line_MHz": 0.146}, "Ni": {"Vzz_1e21_V_per_m2": 4.04, "asymmetry": 0.75, "isotope": "61Ni", "quadrupole_coupling_size_MHz": 15.8, "highest_NQR_line_MHz": 8.63}, "O1": {"Vzz_1e21_V_per_m2": 17.9, "asymmetry": 0.18, "isotope": "17O", "quadrupole_coupling_size_MHz": 11.1, "highest_NQR_line_MHz": 3.3}, "O2": {"Vzz_1e21_V_per_m2": -11.2, "asymmetry": 0.44, "isotope": "17O", "quadrupole_coupling_size_MHz": 6.94, "highest_NQR_line_MHz": 2.01}, "O3": {"Vzz_1e21_V_per_m2": 15.4, "asymmetry": 0.17, "isotope": "17O", "quadrupole_coupling_size_MHz": 9.52, "highest_NQR_line_MHz": 2.84}, "O4": {"Vzz_1e21_V_per_m2": -13.5, "asymmetry": 0.49, "isotope": "17O", "quadrupole_coupling_size_MHz": 8.38, "highest_NQR_line_MHz": 2.41}}}, "ground_state": {"method": "r²SCAN+U", "program": "our DFT code", "energy_above_hull_meV_per_atom": 60, "magnetic_order": "none"}, "notes_on_the_results": {"notes": ["Where the asymmetry is near 1, Vzz's sign and axis say little."]}, "run_times": {"this_property": ["Our DFT code, r²SCAN+U single point with electric field gradients (15 atoms, 320 k-points): 15 s on 16 vCPUs (Intel Xeon)."]}}